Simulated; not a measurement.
{"formula": "SrMgZn", "space_group": "P-62m", "property": "Bader charges", "method": {"name": "r²SCAN, with Bader's analysis of the density", "program": "our DFT code", "known_error": "In our tests on over 100 crystals, our DFT code's and VASP's mean charges of an element differed by 0.01 e in the median, and by about 0.3 e at most, in perchlorates, where our DFT code's match a calculation with all the electrons."}, "notes": ["Sites are numbered by element in the order of the structure's list, and are given only where an element's atoms differ by 0.05 e or more.", "A Bader charge is not an oxidation state: in a salt it's usually smaller, and in an alloy it also counts how the atoms share the space.", "Our own script averages the atoms' charges, and gives any maximum of the density on a bond between two like atoms of a non-metal or metalloid to those atoms.", "Electrons between the atoms, as in an electride, count as an atom's unless the density has a maximum there."], "caution": "The crystal's structure or ground state is in some doubt; see the notes after the results.", "structure": {"cell": {"a": 8.107, "c": 4.393}, "sites": [["Sr", "3f", 0.4139, 0, 0], ["Mg", "3g", 0.7661, 0, 0.5], ["Zn", "1a", 0, 0, 0], ["Zn", "2d", "1/3", "2/3", 0.5]], "relaxed_in": "r²SCAN", "starting_structure": "a calculated one from the Alexandria database"}, "values": {"mean_charges_e": {"Sr": 1.25, "Mg": 0.8, "Zn": -2.05}, "charges_of_unlike_sites_e": {"Zn1": -2.56, "Zn2": -1.79}, "mean_basin_volumes_Å3": {"Sr": 22.1, "Mg": 17.1, "Zn": 44.1}}, "ground_state": {"method": "r²SCAN", "program": "our DFT code", "energy_above_hull_meV_per_atom": 23, "magnetic_order": "ferromagnetic", "kind_of_order_is_decided_in_this_method": false}, "notes_on_the_results": {"notes": ["The remaining notes are on the crystal's structure and ground state.", "Another structure of this formula, one built by analogy with a form of SrMgPt, in space group P4/nmm, lies 17 meV per atom below the crystal.", "The magnetic order is undecided, since a rougher run with opposed spins, which are slight within the atomic spheres, ended near or below parallel spins and wasn't followed up. DFT often gives a metal weak moments that the real one lacks, so this one's may not be real."]}, "run_times": {"this_property": ["Our DFT code, r²SCAN single point with Bader charges (9 atoms, 539 k-points, spin-polarised): 39 s on 16 vCPUs (AMD EPYC)."]}}